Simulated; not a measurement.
{"material": "amorphous SiO₂/largely crystalline HfO₂ with an oxide layer of 50% Ce and 50% Cs, at 3.6×10¹⁴ cations/cm²", "family": "thinner and thicker dipole layers between amorphous silica and largely crystalline hafnia", "design": {"dopant": "Ce", "codopant": "Cs", "share": 50, "cations": 4}, "added_cations_1e14_per_cm2": {"Ce": 1.81, "Cs": 1.81}, "method": "Learned potentials made this structure. NEP89 quenched the two films, and PET-MAD relaxed them, and then, with every mass set to 25 u, melted the middle of the stack at 5000 K, held it at 3200 K for 4.5 ps, cooled it to 1400 K in 9 ps and then to 100 K, and relaxed it. r²SCAN at 500 eV (PAW, Γ point, dipole correction) then relaxed it for up to 12 steps, towards 0.12 eV/Å. Atoms tagged 0 stayed where the potentials put them, and those tagged 2 moved as one body. The undoped stacks' and crystalline oxides' values were calculated beforehand in the DFT code, with the same PAW files. A threshold shift is the vacuum step of a blank, which is the same stack with a layer of HfO₂, less this stack's. The blank's layer has as many cations as this one. What HSE06 adds to the blank is taken from a blank with eight. No cell was tested for whether bonds still join the silica to the hafnia.", "check_against_measurements": "At this dose the method failed its check. With La, Al and Y, mean shifts from the blank were 0.165 V off, where predicting no shift gives 0.166, though the three came out in the measured order. From the stack with no layer, which wasn't the check's zero, they were 0.05 V off. The measured values were interpolated or scaled from other doses, and the other elements and quantities are unchecked at this one. No measured shift was compared for Ce. No measured shift was compared for Cs.", "limits": "There is no silicon channel, gate metal or fixed charge, and the layer was put at the interface by hand. The potentials have no explicit long-range electrostatics. PET-MAD's energies favour large dipoles more than r²SCAN's do, so it probably exaggerates differences between layers. The slab's free faces can set its gap. The melt's height is fixed by an assumed volume for each oxide, which the added thickness mostly repeats.", "note": "This is one small glass. Its step scatters from glass to glass by 0.6 to 1.2 V, depending on the layer, so only the mean of many is a prediction. A state's shares are as the DFT code divides it among the atoms, and another division would give other shares.", "zero_of_the_shifts": "The blank only adds HfO₂ to HfO₂, which should shift nothing, yet its vacuum step lies 0.21 ± 0.05 V from that of the stack with no layer, for an unknown cause. So the zero of these shifts is unsure by about that much, and those from the blank were mostly more negative than the measured ones.", "threshold_shift_of_all_cells_V": {"mean": -0.886, "standard_error": 0.075, "cells": 119, "mean_from_the_stack_with_no_layer": -0.658}, "r2SCAN": {"vacuum_step_hafnia_less_silica_eV": -0.436, "slab_gap_eV": 1.805, "highest_filled_state_shares": {"Si": 0.0, "O": 0.94, "Hf": 0.04, "Ce": 0.01, "Cs": 0.0}, "lowest_empty_state_shares": {"Si": 0.0, "O": 0.03, "Hf": 0.0, "Ce": 0.97, "Cs": 0.0}, "threshold_shift_V": -0.166, "largest_force_left_eV_per_angstrom": 0.084, "dopants": {"Ce": {"effective_coordination_number": 5.2, "oxygen_bond_angstrom": 2.238, "share_of_its_oxygens_on_Si": 0.0, "share_of_its_oxygens_on_Hf": 1.0}, "Cs": {"effective_coordination_number": 6.03, "oxygen_bond_angstrom": 3.219, "share_of_its_oxygens_on_Si": 0.57, "share_of_its_oxygens_on_Hf": 0.43}}, "Si_O_Si_bridges": 47, "oxygens_on_one_Si": 2, "O_O_bonds": 0}, "structure_from_the_learned_potentials": {"cell_angstrom": [10.5, 10.5, 28.0], "elements": "Si Si O O O O O Si O O Si O O O Si O O O Si O O Si Si O O O O Si O O O O Si O Si O Si O Si O O O O O Si O Si Si Si O O Si Si O O O O O O Si O O O O O Si O Si Si O Si O O O O Hf O Hf Hf Hf O O O O O O Hf Hf Hf O O O Hf Hf Hf O O O O O Hf O O O O Hf Hf O O Hf O Hf O O O Hf Hf O O O Hf Hf O O Hf O Hf Hf O Hf O Hf O O O O O O O O O O O O Ce O O Ce Cs Cs O O O", "tags": "000111010100000011001001000110110001111011011111100000000101101100010110222122122112112112122112112122221111222212121212121111222122111111112222111111111", "positions_angstrom": [[7.484, 8.54, 6.034], [7.099, 0.85, 6.022], [1.597, 6.34, 5.691], [5.694, 0.552, 11.775], [5.548, 4.452, 11.966], [8.319, 0.009, 11.288], [4.735, 9.194, 8.7], [1.408, 7.957, 10.847], [6.748, 2.186, 5.156], [0.324, 0.646, 10.799], [2.865, 2.581, 6.159], [6.34, 3.605, 7.266], [8.898, 7.745, 6.08], [1.711, 3.65, 5.722], [1.023, 4.974, 6.333], [5.766, 0.5, 6.922], [2.938, 5.006, 12.408], [8.148, 4.765, 11.753], [5.43, 6.338, 5.797], [4.28, 2.982, 5.518], [7.145, 2.492, 10.852], [6.027, 9.98, 8.172], [9.657, 0.68, 7.852], [9.964, 2.959, 11.3], [5.428, 6.012, 7.412], [2.886, 7.628, 7.648], [1.308, 4.886, 7.935], [4.003, 3.977, 11.715], [1.469, 6.541, 10.054], [9.919, 5.189, 6.141], [6.68, 0.333, 9.357], [1.518, 4.285, 17.209], [6.574, 5.019, 8.049], [10.076, 2.051, 8.647], [5.82, 3.424, 5.725], [1.675, 2.772, 9.984], [6.968, 0.869, 10.844], [3.824, 2.486, 12.31], [1.66, 5.918, 12.867], [6.456, 7.503, 5.368], [3.854, 1.281, 10.009], [9.902, 5.029, 9.818], [7.07, 8.876, 7.582], [1.858, 7.461, 12.32], [6.844, 4.082, 11.054], [6.578, 4.799, 9.627], [9.7, 4.556, 11.353], [4.07, 0.969, 11.652], [9.692, 10.02, 10.528], [3.097, 2.569, 7.758], [2.08, 8.963, 5.562], [1.762, 10.338, 6.392], [2.645, 7.499, 6.044], [8.332, 1.097, 7.042], [2.472, 10.2, 7.836], [7.482, 9.965, 5.222], [10.321, 6.966, 8.092], [2.516, 8.82, 10.051], [4.007, 6.961, 5.354], [0.532, 5.826, 8.989], [3.202, 10.382, 12.327], [2.395, 1.121, 5.638], [9.425, 9.993, 8.931], [3.873, 3.905, 10.073], [0.201, 0.15, 6.722], [9.241, 6.435, 6.971], [7.943, 5.784, 7.662], [0.238, 2.127, 10.146], [3.154, 8.936, 8.57], [10.417, 8.624, 10.953], [3.16, 2.603, 9.369], [5.884, 4.93, 5.07], [5.643, 4.184, 20.914], [5.645, 7.685, 20.907], [8.17, 0.691, 21.108], [0.163, 7.665, 18.769], [8.168, 7.689, 21.105], [4.386, 0.684, 22.491], [5.864, 0.603, 18.778], [9.636, 4.187, 22.503], [2.916, 7.682, 21.098], [7.193, 9.151, 15.346], [9.421, 5.975, 18.848], [0.396, 0.698, 20.91], [4.112, 9.502, 15.653], [4.209, 7.423, 17.359], [4.388, 4.183, 22.497], [8.317, 2.463, 17.613], [8.679, 9.724, 16.59], [5.676, 2.437, 22.871], [9.418, 4.093, 17.181], [0.392, 4.185, 20.92], [9.636, 7.688, 22.492], [0.274, 4.328, 18.775], [2.847, 2.755, 17.5], [3.237, 2.43, 22.926], [9.682, 9.631, 18.542], [9.652, 1.081, 16.842], [0.428, 9.439, 22.854], [6.951, 2.419, 19.283], [1.805, 9.435, 21.387], [0.394, 7.684, 20.909], [2.92, 0.688, 21.101], [3.238, 9.433, 22.912], [4.717, 6.567, 14.804], [0.34, 0.779, 18.673], [5.648, 4.058, 18.78], [0.245, 5.285, 12.341], [8.487, 5.943, 22.925], [9.64, 0.689, 22.495], [5.647, 0.695, 20.912], [1.8, 2.435, 21.4], [1.6, 9.374, 19.196], [5.676, 9.436, 22.859], [6.908, 4.11, 17.225], [7.052, 5.937, 21.396], [8.229, 5.811, 17.154], [8.168, 4.188, 21.117], [7.152, 0.709, 17.256], [3.238, 5.938, 22.923], [5.651, 7.764, 18.821], [7.055, 9.439, 21.395], [1.668, 2.568, 19.249], [1.333, 7.5, 16.968], [10.456, 7.327, 15.435], [8.961, 6.058, 15.322], [4.385, 7.682, 22.486], [1.8, 5.932, 21.399], [8.489, 9.438, 22.923], [5.541, 8.105, 15.702], [0.427, 5.94, 22.871], [7.052, 2.439, 21.402], [4.495, 9.624, 18.621], [9.296, 7.73, 17.124], [6.89, 9.32, 19.289], [3.952, 4.636, 18.048], [6.505, 5.902, 19.285], [6.717, 7.298, 17.171], [10.078, 9.222, 15.152], [4.584, 2.134, 18.347], [8.488, 2.437, 22.93], [5.676, 5.936, 22.863], [0.428, 2.434, 22.874], [2.917, 4.184, 21.114], [3.23, 5.539, 16.104], [1.415, 6.017, 19.326], [9.639, 2.406, 19.089], [2.828, 9.313, 17.264], [1.264, 1.206, 14.03], [4.986, 8.012, 12.085], [3.413, 3.515, 15.693], [1.906, 0.905, 17.242], [1.493, 6.153, 14.457]]}, "structure_after_r2SCAN": {"cell_angstrom": [10.5, 10.5, 28.0], "elements": "Si Si O O O O O Si O O Si O O O Si O O O Si O O Si Si O O O O Si O O O O Si O Si O Si O Si O O O O O Si O Si Si Si O O Si Si O O O O O O Si O O O O O Si O Si Si O Si O O O O Hf O Hf Hf Hf O O O O O O Hf Hf Hf O O O Hf Hf Hf O O O O O Hf O O O O Hf Hf O O Hf O Hf O O O Hf Hf O O O Hf Hf O O Hf O Hf Hf O Hf O Hf O O O O O O O O O O O O Ce O O Ce Cs Cs O O O", "tags": "000111010100000011001001000110110001111011011111100000000101101100010110222122122112112112122112112122221111222212121212121111222122111111112222111111111", "positions_angstrom": [[7.484, 8.54, 6.034], [7.099, 0.85, 6.022], [1.597, 6.34, 5.691], [5.732, 0.544, 11.767], [5.628, 4.4, 11.949], [8.356, -0.015, 11.276], [4.735, 9.194, 8.7], [1.45, 7.926, 10.88], [6.748, 2.186, 5.156], [0.374, 0.622, 10.763], [2.865, 2.581, 6.159], [6.34, 3.605, 7.266], [8.898, 7.745, 6.08], [1.711, 3.65, 5.722], [1.023, 4.974, 6.333], [5.766, 0.5, 6.922], [3.04, 4.999, 12.254], [8.211, 4.742, 11.763], [5.43, 6.338, 5.797], [4.28, 2.982, 5.518], [7.21, 2.469, 10.819], [6.027, 9.98, 8.172], [9.657, 0.68, 7.852], [10.015, 2.936, 11.292], [5.428, 6.012, 7.412], [2.886, 7.628, 7.648], [1.308, 4.886, 7.935], [4.099, 3.937, 11.65], [1.496, 6.532, 10.053], [9.919, 5.189, 6.141], [6.702, 0.321, 9.349], [1.954, 3.526, 17.361], [6.574, 5.019, 8.049], [10.076, 2.051, 8.647], [5.82, 3.424, 5.725], [1.716, 2.765, 9.976], [7.008, 0.851, 10.835], [3.873, 2.469, 12.276], [1.776, 5.82, 12.849], [6.456, 7.503, 5.368], [3.87, 1.233, 9.998], [9.936, 5.027, 9.838], [7.07, 8.876, 7.582], [1.891, 7.396, 12.355], [6.924, 4.058, 11.04], [6.636, 4.786, 9.622], [9.765, 4.529, 11.37], [4.105, 0.952, 11.643], [9.736, 9.998, 10.522], [3.097, 2.569, 7.758], [2.08, 8.963, 5.562], [1.762, 10.338, 6.392], [2.645, 7.499, 6.044], [8.332, 1.097, 7.042], [2.472, 10.2, 7.836], [7.482, 9.965, 5.222], [10.321, 6.966, 8.092], [2.534, 8.8, 10.06], [4.007, 6.961, 5.354], [0.544, 5.831, 8.994], [3.242, 10.366, 12.334], [2.395, 1.121, 5.638], [9.448, 9.982, 8.924], [3.975, 3.847, 10.012], [0.201, 0.15, 6.722], [9.241, 6.435, 6.971], [7.943, 5.784, 7.662], [0.282, 2.111, 10.136], [3.154, 8.936, 8.57], [10.458, 8.607, 10.971], [3.196, 2.567, 9.361], [5.884, 4.93, 5.07], [6.112, 3.416, 21.091], [6.115, 6.916, 21.084], [8.64, -0.077, 21.285], [0.609, 6.908, 18.961], [8.637, 6.921, 21.282], [4.856, -0.084, 22.668], [6.302, -0.156, 18.97], [10.106, 3.418, 22.68], [3.386, 6.913, 21.275], [7.557, 8.371, 15.613], [9.892, 5.202, 19.046], [0.865, -0.071, 21.087], [4.484, 8.626, 15.702], [4.622, 6.663, 17.512], [4.857, 3.414, 22.674], [8.778, 1.712, 17.837], [9.04, 8.983, 16.869], [6.146, 1.668, 23.048], [9.876, 3.325, 17.376], [0.861, 3.416, 21.097], [10.106, 6.919, 22.669], [0.741, 3.57, 18.962], [3.316, 2.006, 17.659], [3.706, 1.662, 23.103], [10.146, 8.884, 18.777], [10.093, 0.32, 17.072], [0.897, 8.671, 23.031], [7.401, 1.66, 19.473], [2.274, 8.667, 21.564], [0.864, 6.915, 21.086], [3.39, -0.081, 21.278], [3.707, 8.664, 23.089], [5.091, 5.731, 14.968], [0.812, 0.027, 18.851], [6.092, 3.297, 18.956], [0.321, 5.243, 12.36], [8.956, 5.174, 23.102], [10.109, -0.08, 22.672], [6.116, -0.074, 21.089], [2.27, 1.666, 21.577], [2.076, 8.613, 19.352], [6.145, 8.667, 23.036], [7.36, 3.337, 17.424], [7.522, 5.169, 21.574], [8.67, 5.035, 17.375], [8.637, 3.42, 21.294], [7.582, -0.016, 17.451], [3.707, 5.169, 23.1], [6.09, 6.994, 18.993], [7.524, 8.671, 21.572], [2.144, 1.813, 19.41], [1.72, 6.77, 17.13], [10.786, 6.672, 15.646], [9.375, 5.312, 15.539], [4.854, 6.914, 22.664], [2.269, 5.164, 21.576], [8.958, 8.67, 23.1], [5.939, 7.255, 15.878], [0.896, 5.171, 23.048], [7.522, 1.67, 21.579], [4.963, 8.862, 18.727], [9.661, 6.994, 17.377], [7.346, 8.54, 19.43], [4.415, 3.869, 18.165], [6.976, 5.131, 19.466], [7.107, 6.454, 17.352], [10.388, 8.551, 15.387], [5.045, 1.372, 18.504], [8.958, 1.669, 23.108], [6.145, 5.168, 23.04], [0.898, 1.666, 23.051], [3.386, 3.415, 21.291], [3.588, 4.78, 16.237], [1.891, 5.256, 19.492], [10.106, 1.649, 19.304], [3.257, 8.547, 17.397], [1.365, 0.774, 14.343], [4.984, 8.12, 12.537], [3.795, 2.748, 15.828], [2.373, 0.152, 17.394], [1.81, 5.817, 14.454]]}, "run_times": ["melt and quench of 2 cells with the learned potential PET-MAD, 64 runs (153 atoms): 3,071 to 5,132 s each on 4 vCPUs (AMD EPYC, Intel Xeon).", "r²SCAN relaxation, 125 runs (153 atoms): 310 to 4,930 s each on 16 vCPUs (AMD EPYC, Intel Xeon).", "HSE06 single point, 4 runs (153 atoms): 398 to 984 s each on 16 vCPUs (AMD EPYC, Intel Xeon).", "r²SCAN relaxation, with no result as it passed its time limit: 21,604 s on 16 vCPUs (AMD EPYC)."]}